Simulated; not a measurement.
{"reaction": "GaCl2I → GaClI + Cl", "what": "Loss of Cl from dichloroiodogallium as a radical, in the gas", "about": "Each species is calculated as one uncharged molecule in vacuum, in its lowest form found, whatever its form in a real solid, liquid or vapour. Molecules are chosen to fill series, and some have never been made.", "series": ["Loss of Cl from MCl2I as a radical, in the gas", "Loss of X from GaIX2 as a radical, in the gas", "Loss of Cl from GaCl2Z as a radical, in the gas"], "method": {"program": "The DFT code, in Gaussian basis sets, with all electrons and scalar relativity (X2C).", "structures": "Shapes, conformers and spins were searched with the learned potential OrbMol-v2. The lowest few of each spin were then relaxed in PBE0-D3(BJ), which also gave the harmonic vibrations. That used x2c-TZVPPall on C and H, and the energies' basis on other atoms.", "energies": "Single points on those structures, each with a search for lower electronic states, in x2c-TZVPPall (quadruple zeta from K on) with added diffuse functions, and with no counterpoise correction. Open shells are unrestricted, and so is a singlet where that lowers it. Each species has the spin that is lowest in ωB97M-V, which is the main method. ωB97M(2) is a double hybrid.", "CCSD(T)": "On restricted Hartree–Fock orbitals, in x2c-TZVPPall, plus MP2's change on going to x2c-QZVPPall with added diffuse functions. Hf to Hg instead have cc-pwCVTZ-PP and cc-pwCVQZ-PP, with core potentials. The valence is correlated, with any shells just under it, and the rest is frozen. It isn't extrapolated to a complete basis.", "thermal_terms": "An ideal gas at 1 bar, of rigid rotors with PBE0-D3(BJ)'s unscaled harmonic vibrations. The entropy of modes under about 100 cm⁻¹ is damped by Grimme's formula. Only one conformer counts, so entropies and free energies of floppy molecules are rough. All the methods share these terms, and the spin–orbit shift.", "charges_and_bond_orders": "Intrinsic charges and spin populations come from the DFT code's own form of intrinsic atomic orbitals, and bond orders are Wiberg–Mayer indices in similar orbitals.", "spin_orbit_coupling": "Its shift is that of self-consistent two-component PBE0, in a triple-zeta basis with spin–orbit core potentials on heavy atoms. A light degenerate radical has its first-order lowering instead, and a free F, Cl or Br atom has its hydride's shift plus that lowering (an atom's from the DFT code's built-in PBE atom)."}, "check_against_measurements": "This reaction counts as unchecked, as the check had too few cases like it. On 36 measured main-group bond enthalpies (nearly all to H, halogens or alkyls, and none of them to Ga or In), ωB97M-V is off by a mean of 10 kJ/mol (3.1%), and passes the marks that were set beforehand.", "check_of_the_search": "Of 139 random reactions that were searched again, with 2.5 times the effort and other random starts, 0 of 263 species and 2 of 32 saddles came out over 4 kJ/mol lower. The largest fall in a barrier was 41 kJ/mol (13%). The reaction enthalpies moved by a mean of 0.1 kJ/mol (0.04%). That leaves out 1 whose repeat hadn't ended.", "products_less_reactants": {"enthalpy_at_298_K_kJ_per_mol": {"ωB97M-V": 391.0, "PBE0-D3(BJ)": 385.8, "r²SCAN-D4": 387.0, "ωB97M(2)": 396.1, "CCSD(T)": 394.1}, "agreement": "The 5 values agree on its sign. They span 10 kJ/mol, or 3% of ωB97M-V's.", "its_parts_kJ_per_mol": {"ωB97M-V electronic energy": 398.1, "spin–orbit shift": -4.7, "PBE0-D3(BJ) zero-point energy": -4.5, "heating to 298 K": 2.1}, "PBE0-D3(BJ)_entropy_at_298_K_J_per_mol_K": 140, "ωB97M-V_Gibbs_energy_at_1_bar_kJ_per_mol": {"298 K": 349, "500 K": 320, "700 K": 291}, "D3(BJ)_dispersion's_part_of_PBE0's_value_kJ_per_mol": 5.2}, "the_broken_bond_in_PBE0-D3(BJ)": {"ligand": "Cl", "distances_Å": {"Ga–Cl": 2.111}, "bond_order": 0.98, "relaxed_force_constant_N_per_m": 259, "ligand's_intrinsic_charge_e": -0.28, "ligand's_Bader_charge_e": -0.55, "electronic_energy_to_part_the_unrelaxed_fragments_kJ_per_mol": 396, "their_relaxation_afterwards_kJ_per_mol": {"the rest": -5, "the ligand": 0}}, "ceilings_on_the_rate": {"method": "A rough ceiling, as no path was searched: the equilibrium constant, times the rate at which the two products would rejoin if every collision of hard spheres 5 Å across did so, and at most kT/h. A barrier to rejoining, a change of spin or the need to line up makes the real rate lower, perhaps by powers of ten. It's the forward rate alone, in the high-pressure limit, so a small molecule at a reactor's pressure can be far slower, and a surface far faster. The rates aren't checked against measurements, and an error of 10 kJ/mol changes one 8-fold at 300 °C. The methods share their entropies, whose error can be tenfold too, and isn't in the spread.", "200 °C": {"log10_of_the_rate_per_s": {"ωB97M-V": -25.9, "PBE0-D3(BJ)": -25.4, "r²SCAN-D4": -25.5, "ωB97M(2)": -26.5, "CCSD(T)": -26.3}, "spread_across_methods_in_powers_of_ten": 1.1, "in_ωB97M-V": {"set_by": "the products' parting", "ΔH_kJ_per_mol": 391, "log10_of_the_prefactor_of_exp(−ΔH/RT)_per_s": 17.2}}, "300 °C": {"log10_of_the_rate_per_s": {"ωB97M-V": -18.4, "PBE0-D3(BJ)": -18.0, "r²SCAN-D4": -18.1, "ωB97M(2)": -18.9, "CCSD(T)": -18.7}, "spread_across_methods_in_powers_of_ten": 0.9, "in_ωB97M-V": {"set_by": "the products' parting", "ΔH_kJ_per_mol": 391, "log10_of_the_prefactor_of_exp(−ΔH/RT)_per_s": 17.2}}, "400 °C": {"log10_of_the_rate_per_s": {"ωB97M-V": -13.2, "PBE0-D3(BJ)": -12.8, "r²SCAN-D4": -12.8, "ωB97M(2)": -13.6, "CCSD(T)": -13.4}, "spread_across_methods_in_powers_of_ten": 0.8, "in_ωB97M-V": {"set_by": "the products' parting", "ΔH_kJ_per_mol": 391, "log10_of_the_prefactor_of_exp(−ΔH/RT)_per_s": 17.2}}}, "species": [{"species": "GaCl2I", "name": "dichloroiodogallium", "formula": "Cl2GaI", "spin": "singlet", "starts_relaxed": {"by the learned potential": 16, "by DFT, until clearly higher": 3}, "in_PBE0-D3(BJ)": {"bonds_to_the_centre": [{"ligand": "Cl", "count": 2, "distances_Å": {"Ga–Cl": 2.111}, "bond_order": 0.98, "relaxed_force_constant_N_per_m": 259, "ligand's_intrinsic_charge_e": -0.28}, {"ligand": "I", "count": 1, "distances_Å": {"Ga–I": 2.443}, "bond_order": 1.14, "relaxed_force_constant_N_per_m": 187, "ligand's_intrinsic_charge_e": -0.08}], "angles_degrees": {"Cl–Ga–Cl": [118], "Cl–Ga–I": [121]}, "centre's_charge_e": {"intrinsic": 0.65, "Bader": 1.44}, "dipole_moment_D": 1.01, "highest_filled_level_eV": -8.31, "orbital_gap_eV": 5.99, "zero_point_energy_kJ_per_mol": 8.6, "entropy_at_298_K_J_per_mol_K": 352, "strongest_harmonic_infrared_bands_[cm⁻¹,km/mol]": [[120, 13], [244, 14], [417, 71], [455, 82]], "atoms_Å": "Ga 0.000 0.000 0.000; Cl -0.526 -0.044 -2.044; Cl 1.555 1.300 0.591; I -1.154 -1.408 1.629"}}, {"species": "GaClI", "name": "chloroiodogallium", "formula": "ClGaI", "spin": "doublet", "⟨S²⟩_in_ωB97M-V": 0.757, "starts_relaxed": {"by the learned potential": 8, "by DFT, until clearly higher": 3}, "in_PBE0-D3(BJ)": {"bonds_to_the_centre": [{"ligand": "Cl", "count": 1, "distances_Å": {"Ga–Cl": 2.16}, "bond_order": 1.03, "relaxed_force_constant_N_per_m": 204, "ligand's_intrinsic_charge_e": -0.3}, {"ligand": "I", "count": 1, "distances_Å": {"Ga–I": 2.526}, "bond_order": 1.17, "relaxed_force_constant_N_per_m": 127, "ligand's_intrinsic_charge_e": -0.1}], "angles_degrees": {"Cl–Ga–I": [121]}, "centre's_charge_e": {"intrinsic": 0.4, "Bader": 0.92}, "centre's_intrinsic_spin_population": 0.62, "dipole_moment_D": 1.52, "highest_filled_level_eV": -6.81, "orbital_gap_eV": 2.67, "zero_point_energy_kJ_per_mol": 4.1, "entropy_at_298_K_J_per_mol_K": 327, "strongest_harmonic_infrared_bands_[cm⁻¹,km/mol]": [[215, 16], [388, 85]], "atoms_Å": "Ga 0.000 0.000 0.000; Cl -0.483 1.165 1.754; I 2.406 -0.424 -0.643"}}, {"species": "Cl", "name": "chlorine atom", "formula": "Cl", "smiles": "[Cl]", "spin": "doublet", "⟨S²⟩_in_ωB97M-V": 0.752}], "run_times": ["search over shapes, conformers and spins, with the learned potential OrbMol-v2, 2 runs (3 to 4 atoms): 13 s each on 4 vCPUs (AMD EPYC, Intel Xeon).", "PBE0-D3(BJ) relaxations and vibrations, in the DFT code, 3 runs (1 to 4 atoms): 5 to 232 s each on 4 vCPUs (AMD EPYC, Intel Xeon).", "single points in four functionals, with PBE0's charges and bond orders, in the DFT code, 3 runs (1 to 4 atoms): 7 to 67 s each on 4 vCPUs (AMD EPYC, Intel Xeon).", "PBE0 single points without and with spin–orbit coupling, in the DFT code, 3 runs (2 to 4 atoms): 3 to 27 s each on 4 vCPUs (AMD EPYC).", "CCSD(T) in a triple-zeta basis, and MP2 in a quadruple-zeta one, in the DFT code, 2 runs (3 to 4 atoms): 27 s each on 8 vCPUs (AMD EPYC).", "CCSD(T) in a triple-zeta basis, and MP2 in a quadruple-zeta one, in the DFT code (1 atoms): 4 s on 4 vCPUs (AMD EPYC).", "PBE0-D3(BJ) single points of the two unrelaxed fragments, in the DFT code (3 atoms): 8 s on 4 vCPUs (AMD EPYC)."]}